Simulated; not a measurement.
{"formula": "C13H21NO3", "space_group": "P2_1", "property": "band gap", "method": {"name": "HSE06, without phonons or spin–orbit coupling, but for the values that name the coupling", "program": "dft", "known_error": "In our tests on crystals of molecules or rare-gas atoms, HSE06's gap was 2 to 4.6 eV narrower than our G₀W₀'s and 3.8 narrower than one measured band gap, though 0.3 above one edge of absorption."}, "notes": ["Coordinates of k are in the reciprocal axes of the conventional cell."], "values": {"band_gap_eV": 4.84, "gap_type": "direct", "valence_top_at": "zone-boundary point k = (0.5, 0, −0.5)", "conduction_bottom_at": "zone-boundary point k = (0.5, 0, −0.5)", "least_direct_gap_eV": 4.84, "band_gap_with_spin_orbit_eV": 4.85}, "structure": {"cell": {"a": 6.32, "b": 9.071, "c": 10.902, "beta": 95.68}, "sites": [["C", "2a", 0.0545, 0.0043, 0.298], ["C", "2a", 0.0785, 0.1471, 0.3704], ["C", "2a", 0.0884, 0.8405, 0.9362], ["C", "2a", 0.1414, 0.4118, 0.6813], ["C", "2a", 0.1463, 0.7462, 0.2784], ["C", "2a", 0.2351, 0.6315, 0.3744], ["C", "2a", 0.2302, 0.1781, 0.7891], ["C", "2a", 0.2369, 0.8948, 0.326], ["C", "2a", 0.2614, 0.9455, 0.9024], ["C", "2a", 0.3038, 0.8701, 0.4645], ["C", "2a", 0.3794, 0.7105, 0.472], ["C", "2a", 0.3969, 0.8743, 0.8107], ["C", "2a", 0.3963, 0, 0.0166], ["H", "2a", -0.0163, 0.812, 0.854], ["H", "2a", -0.0077, 0.8918, 1.0025], ["H", "2a", 0.0558, 0.7205, 0.6531], ["H", "2a", 0.0443, 0.03, 0.1993], ["H", "2a", 0.0901, 0.1271, 0.4697], ["H", "2a", 0.1709, 0.4102, 0.5838], ["H", "2a", 0.1596, 0.7402, 0.9772], ["H", "2a", 0.1903, 0.7146, 0.188], ["H", "2a", 0.1663, 0.884, 0.5172], ["H", "2a", 0.2206, 0.2071, 0.3498], ["H", "2a", 0.2856, 0.4497, 0.7354], ["H", "2a", 0.301, 0.8542, 0.7236], ["H", "2a", 0.2981, 0.0622, 0.0755], ["H", "2a", 0.3757, 0.9236, 0.2792], ["H", "2a", 0.3805, 0.6575, 0.5619], ["H", "2a", 0.4263, 0.9467, 0.5017], ["H", "2a", 0.4564, 0.7687, 0.8478], ["H", "2a", 0.464, 0.9053, 0.0687], ["H", "2a", 0.4596, 0.2028, 0.557], ["H", "2a", 0.4682, 0.443, 0.2068], ["H", "2a", 0.4757, 0.5707, 0.0088], ["O", "2a", 0.1353, 0.0674, 0.8438], ["O", "2a", 0.1917, 0.5017, 0.3729], ["O", "2a", 0.4222, 0.2012, 0.7968], ["N", "2a", 0.085, 0.2648, 0.7236]], "relaxed_in": "r²SCAN+rVV10", "starting_structure": "a measured one from the Crystallography Open Database"}, "ground_state": {"method": "r²SCAN+rVV10", "program": "dft", "energy_above_hull_meV_per_atom": 122, "band_gap_eV": 3.58, "magnetic_order": "none"}, "notes_on_the_results": {"notes": ["The conduction bands are as low at the zone-boundary point k = (0.5, 0, 0), to within 0.01 eV.", "The gap with spin–orbit coupling is HSE06's, plus the 0.01 eV that the coupling adds to the gap in r²SCAN on this structure.", "The remaining notes are on the crystal's structure and ground state.", "Its volume ends 6% smaller than in the measured structure from which it began. The calculation leaves out thermal and zero-point expansion."]}, "run_times": {"this_property": ["HSE06 single point with band energies (76 atoms, 12 k-points, bands at 6 k-points): 28 s on 16 vCPUs (AMD EPYC).", "r²SCAN single point, 2 runs (76 atoms): 17 s (16 k-points) and 18 s (60 k-points) on 16 vCPUs.", "r²SCAN single point with band energies, 3 runs (76 atoms, 16 k-points): from 10 s (bands at 10 k-points) to 80 s (bands at 70 k-points) on 16 vCPUs, summing to 1.8 min.", "r²SCAN+SOC single point with band energies (76 atoms, 16 k-points, with a search for the band edges over many further k-points): 5.8 min on 16 vCPUs (Intel Xeon).", "Together these used 2.3 vCPU-hours.", "Of these, the runs added for a study of the band edges with spin–orbit coupling (methods run: r²SCAN, r²SCAN+SOC) used 2.2 vCPU-hours.", "A calculation may also rest on runs that weren't added for it."]}}